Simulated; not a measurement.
{"material": "amorphous Al₂Sr₂O₅ on SiGe", "family": "amorphous insulators on silicon, germanium and other cubic channels", "design": {"channel": "SiGe", "host": "Sr", "guest": "Al", "share": 0.5, "nitrogen": 0}, "what": "one periodic stack of amorphous Al₂Sr₂O₅ and SiGe(001), with two interfaces", "formula": "Al28Sr28Ge44O86Si44", "method": "A stack is periodic, with two abrupt interfaces on SiGe(001), and has no native oxide, interlayer, hydrogen or fixed charge. The insulator has just enough extra anions to take the electrons of the faces' cut bonds. The channel is an unstrained, ordered cell of eight atoms, and not a random alloy. The insulator was melted and quenched between the faces by the learned potential PET-MAD, with every mass set to 25 u, under restraints that keep the channel whole, its back bonds free of anions, the anions apart and the film unpolarised. Then r²SCAN relaxed it for up to about eight steps at one k-point, with the channel's inner planes held, and lined up the two sides by the potentials at their atoms. The insulator's edges are medians over 6 cells of the glass alone, which PET-MAD quenched and r²SCAN relaxed. They are from PBE0 with 1/ε∞ of exact exchange, in one snapshot of PET-MAD's zero-point and 300 K vibrations. The channel's edges are HSE06's at r²SCAN's lattice, with the valence edge raised as spin–orbit coupling raises r²SCAN's. The code is our DFT code, but for the channel's lattice and spin–orbit shift and the glass's ε∞, which are VASP's.", "check_against_measurements": {"summary": "This method failed its check, against internal photoemission from one group on 12 channels and photoemission from seven groups on silicon. Between channels, a change in the insulator's conduction edge over the channel's valence edge was 0.68 eV off (root mean square), where 0.5 was allowed and predicting no change gives 0.70. A change of insulator was 0.69 eV off for electrons, against 0.64, and 0.87 for holes, against 0.92. Without silica, both were about twice as far off as predicting no change. Against internal photoemission, the conduction edges of insulators other than silica lay 0.5 eV too low on silicon, on average, and 0.5 eV too high on germanium. Barriers for holes were 0.7 eV too high on average, and Al₂O₃'s and HfO₂'s on silicon 0.9 to 2.3 eV too high. Nine of the alloy channels weren't compared, SiGe among them. The channel's gap, which the barrier for electrons subtracts, is unchecked, as are the density, the permittivity and the bonds.", "properties": {}}, "caveats": ["The potential feels no long-range field, and it sets where the ions near the interface end up, and so the interface's dipole. Melting eight pairs again in r²SCAN moved their mean barriers by up to 0.7 eV, and the standard errors leave that out.", "A stack has a gap if r²SCAN gives it over 0.3 eV at its one k-point. The others are averaged in, and the mean is unsound if they are the majority.", "By our own rule, a cell is partly crystallised if its cations' strongest Bragg peak is over half a perfect crystal's. Glassy ones have 0.15 to 0.4 of it, and some lie between.", "The hybrid's gaps of these glasses can miss those of real films by about 2 eV either way. Silica's is 9.9 eV against a measured 8.9 (Afanas'ev and Stesmans, 2000)."], "this_stack": {"electron_barrier_ev": 2.768, "hole_barrier_ev": 2.497, "r2scan_gap_at_one_k_point_ev": 0.449}, "mean_of_all_stacks": {"electron_barrier_ev": 2.245, "hole_barrier_ev": 3.019, "percent_with_a_gap": 80.0}, "partly_crystallised": false, "strongest_bragg_peak_of_the_cations": 0.377, "mean_atom_of_the_channel_faces": {"bonds_to_insulator_anions": 1.938, "bonds_to_insulator_cations": 0.0, "bonds_along_the_face": 0.0, "share_with_under_four_bonds": 0.062}, "largest_force_left_ev_angstrom": 0.107, "quench_ps": 13.8, "structure_from_learned_potential": {"lattice_angstrom": [[11.106, 0.0, 0.0], [0.0, 11.106, 0.0], [0.0, 0.0, 34.776]], "sites_fractional": [["Si", 0.9804, 0.9793, 0.3999], ["Ge", 0.2668, 0.2591, 0.3964], ["Si", 0.9766, 0.4711, 0.4017], ["Ge", 0.2572, 0.7788, 0.3975], ["Si", 0.502, 0.9692, 0.4052], ["Ge", 0.7522, 0.2621, 0.4076], ["Si", 0.4801, 0.483, 0.3988], ["Ge", 0.7719, 0.7567, 0.4011], ["Si", 0.1154, 0.3695, 0.3597], ["Ge", 0.3965, 0.1169, 0.3622], ["Si", 0.1176, 0.8841, 0.3568], ["Ge", 0.3758, 0.6288, 0.3604], ["Si", 0.6259, 0.3741, 0.3606], ["Ge", 0.8739, 0.1318, 0.3631], ["Si", 0.6264, 0.8682, 0.3603], ["Ge", 0.8877, 0.6207, 0.3599], ["Si", 0.9997, 0.2452, 0.3197], ["Ge", 0.253, 0.007, 0.3203], ["Si", 0.0049, 0.7488, 0.319], ["Ge", 0.2435, 0.5014, 0.321], ["Si", 0.5063, 0.2499, 0.3202], ["Ge", 0.7479, 0.0027, 0.3214], ["Si", 0.5032, 0.748, 0.3198], ["Ge", 0.7484, 0.5028, 0.3206], ["Si", 0.1223, 0.125, 0.2794], ["Ge", 0.3778, 0.375, 0.2794], ["Si", 0.1223, 0.625, 0.2794], ["Ge", 0.3778, 0.875, 0.2794], ["Si", 0.6223, 0.125, 0.2794], ["Ge", 0.8778, 0.375, 0.2794], ["Si", 0.6223, 0.625, 0.2794], ["Ge", 0.8778, 0.875, 0.2794], ["Si", 0.0027, 0.0, 0.2395], ["Ge", 0.2472, 0.25, 0.2395], ["Si", 0.0027, 0.5, 0.2395], ["Ge", 0.2472, 0.75, 0.2395], ["Si", 0.5027, 0.0, 0.2395], ["Ge", 0.7472, 0.25, 0.2395], ["Si", 0.5027, 0.5, 0.2395], ["Ge", 0.7472, 0.75, 0.2395], ["Si", 0.1223, 0.375, 0.1996], ["Ge", 0.3778, 0.125, 0.1996], ["Si", 0.1223, 0.875, 0.1996], ["Ge", 0.3778, 0.625, 0.1996], ["Si", 0.6223, 0.375, 0.1996], ["Ge", 0.8778, 0.125, 0.1996], ["Si", 0.6223, 0.875, 0.1996], ["Ge", 0.8778, 0.625, 0.1996], ["Si", 0.0027, 0.25, 0.1597], ["Ge", 0.2472, 0.0, 0.1597], ["Si", 0.0027, 0.75, 0.1597], ["Ge", 0.2472, 0.5, 0.1597], ["Si", 0.5027, 0.25, 0.1597], ["Ge", 0.7472, 0.0, 0.1597], ["Si", 0.5027, 0.75, 0.1597], ["Ge", 0.7472, 0.5, 0.1597], ["Si", 0.1223, 0.125, 0.1198], ["Ge", 0.3778, 0.375, 0.1198], ["Si", 0.1223, 0.625, 0.1198], ["Ge", 0.3778, 0.875, 0.1198], ["Si", 0.6223, 0.125, 0.1198], ["Ge", 0.8778, 0.375, 0.1198], ["Si", 0.6223, 0.625, 0.1198], ["Ge", 0.8778, 0.875, 0.1198], ["Si", 0.0006, 0.9999, 0.0807], ["Ge", 0.2496, 0.2522, 0.0788], ["Si", 0.0057, 0.4983, 0.0789], ["Ge", 0.2535, 0.7446, 0.0773], ["Si", 0.5005, 0.0025, 0.0818], ["Ge", 0.7494, 0.2537, 0.0793], ["Si", 0.4999, 0.5044, 0.0778], ["Ge", 0.7534, 0.7481, 0.08], ["Si", 0.1288, 0.3792, 0.0371], ["Ge", 0.3884, 0.1309, 0.0407], ["Si", 0.1193, 0.8731, 0.0419], ["Ge", 0.3905, 0.6303, 0.0311], ["Si", 0.624, 0.3812, 0.0395], ["Ge", 0.8869, 0.1321, 0.0406], ["Si", 0.6243, 0.881, 0.0447], ["Ge", 0.8898, 0.6285, 0.0389], ["Si", 0.0387, 0.2252, 0.0006], ["Ge", 0.2468, 0.0059, 0.0064], ["Si", 0.0252, 0.7383, 0.9979], ["Ge", 0.2334, 0.5157, 0.9902], ["Si", 0.5219, 0.2426, 0.0003], ["Ge", 0.7262, 0.0277, 0.0054], ["Si", 0.5468, 0.7531, 0.9976], ["Ge", 0.7402, 0.525, 0.0005], ["O", 0.8356, 0.8995, 0.5356], ["Al", 0.5888, 0.3921, 0.7361], ["Sr", 0.9829, 0.3204, 0.5536], ["Al", 0.2608, 0.4665, 0.8902], ["O", 0.5579, 0.243, 0.5942], ["O", 0.5384, 0.7382, 0.745], ["O", 0.6693, 0.8785, 0.8733], ["O", 0.8056, 0.0699, 0.8199], ["Al", 0.6078, 0.8757, 0.7594], ["Al", 0.2485, 0.4295, 0.6045], ["O", 0.1815, 0.5638, 0.5854], ["O", 0.5587, 0.6346, 0.5826], ["O", 0.7287, 0.4616, 0.7415], ["O", 0.3512, 0.6153, 0.5256], ["Sr", 0.4769, 0.9536, 0.8443], ["Al", 0.1593, 0.8625, 0.6874], ["O", 0.1566, 0.8151, 0.6381], ["O", 0.9457, 0.1287, 0.5289], ["O", 0.9239, 0.8538, 0.8463], ["Sr", 0.2288, 0.8426, 0.5696], ["O", 0.7525, 0.6988, 0.4469], ["O", 0.6213, 0.1431, 0.9855], ["Sr", 0.9864, 0.4126, 0.9171], ["O", 0.9614, 0.7291, 0.7576], ["Sr", 0.725, 0.0454, 0.4995], ["O", 0.899, 0.7611, 0.6243], ["Al", 0.2411, 0.6722, 0.8261], ["O", 0.7373, 0.316, 0.8154], ["O", 0.6571, 0.6609, 0.9856], ["Al", 0.4216, 0.9231, 0.9337], ["O", 0.5445, 0.4295, 0.5256], ["O", 0.2153, 0.4772, 0.9399], ["Al", 0.0989, 0.4326, 0.8144], ["O", 0.5665, 0.1346, 0.8203], ["Sr", 0.2818, 0.8749, 0.7685], ["O", 0.9436, 0.4607, 0.808], ["Al", 0.1682, 0.1463, 0.7966], ["O", 0.1346, 0.3003, 0.7887], ["O", 0.1813, 0.7398, 0.719], ["O", 0.3738, 0.3829, 0.4061], ["O", 0.1391, 0.0503, 0.7571], ["Sr", 0.5145, 0.4552, 0.6383], ["O", 0.633, 0.3148, 0.9059], ["O", 0.1524, 0.3099, 0.5961], ["O", 0.7719, 0.9701, 0.9616], ["O", 0.385, 0.8283, 0.8963], ["Al", 0.4845, 0.309, 0.5553], ["Sr", 0.1011, 0.6022, 0.6549], ["O", 0.5734, 0.2455, 0.7614], ["O", 0.0475, 0.0099, 0.4388], ["O", 0.1589, 0.5749, 0.7944], ["Sr", 0.6698, 0.1019, 0.9088], ["O", 0.6682, 0.9373, 0.7177], ["O", 0.3795, 0.3624, 0.8876], ["O", 0.5167, 0.5285, 0.4408], ["O", 0.342, 0.9478, 0.5141], ["Al", 0.0673, 0.9182, 0.8503], ["Sr", 0.1946, 0.7673, 0.9172], ["Al", 0.4705, 0.5483, 0.5529], ["O", 0.1616, 0.4288, 0.5107], ["O", 0.0109, 0.9894, 0.5993], ["O", 0.1274, 0.958, 0.8956], ["O", 0.5581, 0.5234, 0.9186], ["Al", 0.4939, 0.3743, 0.9218], ["Sr", 0.8999, 0.947, 0.7462], ["O", 0.375, 0.0491, 0.5893], ["Sr", 0.51, 0.6751, 0.8711], ["Al", 0.4555, 0.1321, 0.7794], ["Al", 0.5353, 0.0838, 0.5994], ["Al", 0.8475, 0.3874, 0.8404], ["Al", 0.0365, 0.5092, 0.489], ["O", 0.8014, 0.1627, 0.749], ["O", 0.3506, 0.1731, 0.7429], ["O", 0.3866, 0.8784, 0.4119], ["Al", 0.7024, 0.4563, 0.9128], ["O", 0.3895, 0.4233, 0.5777], ["O", 0.2924, 0.4689, 0.6512], ["O", 0.2795, 0.9631, 0.6966], ["O", 0.0418, 0.5271, 0.4386], ["O", 0.1399, 0.4141, 0.8637], ["O", 0.7931, 0.4837, 0.9541], ["Al", 0.2317, 0.1035, 0.7188], ["O", 0.9752, 0.7935, 0.9584], ["O", 0.0865, 0.6445, 0.5118], ["O", 0.481, 0.9711, 0.7704], ["O", 0.1742, 0.8153, 0.8309], ["O", 0.2379, 0.2289, 0.4441], ["O", 0.0643, 0.0773, 0.832], ["Al", 0.2, 0.5657, 0.5358], ["Al", 0.0836, 0.6394, 0.7478], ["Al", 0.7075, 0.1775, 0.7918], ["O", 0.2921, 0.9295, 0.9644], ["O", 0.1326, 0.6456, 0.9843], ["O", 0.0885, 0.9194, 0.527], ["Al", 0.7806, 0.9159, 0.8378], ["O", 0.0158, 0.9307, 0.6829], ["O", 0.7163, 0.8535, 0.7949], ["Sr", 0.3551, 0.383, 0.4786], ["O", 0.2829, 0.6093, 0.8711], ["Sr", 0.998, 0.8028, 0.4768], ["O", 0.8581, 0.3948, 0.415], ["O", 0.4096, 0.2083, 0.5242], ["Sr", 0.6589, 0.1448, 0.6963], ["O", 0.4634, 0.4792, 0.7556], ["O", 0.9782, 0.2529, 0.9603], ["O", 0.9304, 0.2779, 0.8647], ["O", 0.8705, 0.0503, 0.8914], ["O", 0.591, 0.008, 0.6383], ["O", 0.3163, 0.1151, 0.8169], ["O", 0.8797, 0.8774, 0.4126], ["O", 0.569, 0.9948, 0.4446], ["Sr", 0.1641, 0.0866, 0.4901], ["Sr", 0.7257, 0.8036, 0.5872], ["Sr", 0.9163, 0.3525, 0.7439], ["O", 0.0744, 0.5085, 0.7195], ["Sr", 0.2746, 0.3823, 0.7185], ["O", 0.3785, 0.7035, 0.8037], ["Al", 0.4212, 0.0543, 0.5392], ["O", 0.9013, 0.4558, 0.5061], ["O", 0.4534, 0.3144, 0.9666], ["O", 0.1751, 0.2082, 0.6876], ["Al", 0.9972, 0.8756, 0.6347], ["Sr", 0.7905, 0.6284, 0.7849], ["O", 0.2118, 0.7489, 0.4439], ["O", 0.5293, 0.8349, 0.9598], ["Sr", 0.4034, 0.7812, 0.477], ["O", 0.804, 0.4919, 0.8768], ["Al", 0.4924, 0.6225, 0.7771], ["Al", 0.9636, 0.9849, 0.5499], ["Sr", 0.2636, 0.1414, 0.8859], ["Sr", 0.4925, 0.8794, 0.6829], ["Sr", 0.7707, 0.7874, 0.9272], ["Al", 0.9192, 0.1276, 0.8516], ["O", 0.1418, 0.1222, 0.9888], ["O", 0.5762, 0.0279, 0.5513], ["O", 0.5889, 0.5815, 0.8153], ["O", 0.4514, 0.0586, 0.9107], ["Sr", 0.717, 0.4989, 0.4739], ["Sr", 0.9852, 0.0177, 0.9438], ["Sr", 0.5344, 0.3676, 0.8259], ["Sr", 0.1825, 0.1243, 0.6265], ["O", 0.5604, 0.3429, 0.6894]]}, "structure_after_r2scan": {"lattice_angstrom": [[11.106, 0.0, 0.0], [0.0, 11.106, 0.0], [0.0, 0.0, 34.776]], "sites_fractional": [["Si", 0.9765, 0.9799, 0.3969], ["Ge", 0.2583, 0.2595, 0.3976], ["Si", 0.9709, 0.4755, 0.402], ["Ge", 0.2554, 0.7764, 0.3967], ["Si", 0.493, 0.9693, 0.4056], ["Ge", 0.7507, 0.2626, 0.4102], ["Si", 0.4775, 0.4771, 0.399], ["Ge", 0.7664, 0.7563, 0.4005], ["Si", 0.1118, 0.3723, 0.36], ["Ge", 0.3884, 0.1174, 0.3624], ["Si", 0.1171, 0.8821, 0.3554], ["Ge", 0.3749, 0.6255, 0.3599], ["Si", 0.6243, 0.3701, 0.3605], ["Ge", 0.8673, 0.1349, 0.3619], ["Si", 0.6215, 0.8701, 0.3604], ["Ge", 0.8816, 0.6199, 0.3584], ["Si", 0.9982, 0.2456, 0.32], ["Ge", 0.2519, 0.0049, 0.3199], ["Si", 0.0027, 0.7472, 0.3189], ["Ge", 0.2424, 0.4994, 0.3209], ["Si", 0.5035, 0.2481, 0.3207], ["Ge", 0.7462, 0.0007, 0.3213], ["Si", 0.5017, 0.7475, 0.3201], ["Ge", 0.7443, 0.4985, 0.3203], ["Si", 0.1223, 0.125, 0.2794], ["Ge", 0.3778, 0.375, 0.2794], ["Si", 0.1223, 0.625, 0.2794], ["Ge", 0.3778, 0.875, 0.2794], ["Si", 0.6223, 0.125, 0.2794], ["Ge", 0.8778, 0.375, 0.2794], ["Si", 0.6223, 0.625, 0.2794], ["Ge", 0.8778, 0.875, 0.2794], ["Si", 0.0027, 0.0, 0.2395], ["Ge", 0.2472, 0.25, 0.2395], ["Si", 0.0027, 0.5, 0.2395], ["Ge", 0.2472, 0.75, 0.2395], ["Si", 0.5027, 0.0, 0.2395], ["Ge", 0.7472, 0.25, 0.2395], ["Si", 0.5027, 0.5, 0.2395], ["Ge", 0.7472, 0.75, 0.2395], ["Si", 0.1223, 0.375, 0.1996], ["Ge", 0.3778, 0.125, 0.1996], ["Si", 0.1223, 0.875, 0.1996], ["Ge", 0.3778, 0.625, 0.1996], ["Si", 0.6223, 0.375, 0.1996], ["Ge", 0.8778, 0.125, 0.1996], ["Si", 0.6223, 0.875, 0.1996], ["Ge", 0.8778, 0.625, 0.1996], ["Si", 0.0027, 0.25, 0.1597], ["Ge", 0.2472, 0.0, 0.1597], ["Si", 0.0027, 0.75, 0.1597], ["Ge", 0.2472, 0.5, 0.1597], ["Si", 0.5027, 0.25, 0.1597], ["Ge", 0.7472, 0.0, 0.1597], ["Si", 0.5027, 0.75, 0.1597], ["Ge", 0.7472, 0.5, 0.1597], ["Si", 0.1223, 0.125, 0.1198], ["Ge", 0.3778, 0.375, 0.1198], ["Si", 0.1223, 0.625, 0.1198], ["Ge", 0.3778, 0.875, 0.1198], ["Si", 0.6223, 0.125, 0.1198], ["Ge", 0.8778, 0.375, 0.1198], ["Si", 0.6223, 0.625, 0.1198], ["Ge", 0.8778, 0.875, 0.1198], ["Si", 0.998, 0.0012, 0.081], ["Ge", 0.2489, 0.2519, 0.0792], ["Si", 0.0023, 0.5006, 0.079], ["Ge", 0.2519, 0.7437, 0.078], ["Si", 0.5001, 0.0018, 0.082], ["Ge", 0.7479, 0.2538, 0.0794], ["Si", 0.4975, 0.5044, 0.0779], ["Ge", 0.7522, 0.7489, 0.0804], ["Si", 0.1242, 0.378, 0.0383], ["Ge", 0.3855, 0.1279, 0.0409], ["Si", 0.1161, 0.8716, 0.0433], ["Ge", 0.3852, 0.6293, 0.0311], ["Si", 0.6199, 0.3793, 0.0396], ["Ge", 0.8802, 0.1289, 0.0401], ["Si", 0.6225, 0.8788, 0.045], ["Ge", 0.8826, 0.6281, 0.0381], ["Si", 0.0324, 0.2266, 0.0022], ["Ge", 0.2398, 0.0047, 0.0077], ["Si", 0.0219, 0.739, 0.9991], ["Ge", 0.225, 0.513, 0.9914], ["Si", 0.5186, 0.2388, 0.0007], ["Ge", 0.7214, 0.0218, 0.0041], ["Si", 0.5395, 0.7532, 0.9988], ["Ge", 0.7294, 0.5253, 0.0001], ["O", 0.7904, 0.9185, 0.5423], ["Al", 0.5611, 0.3821, 0.7369], ["Sr", 0.969, 0.329, 0.5542], ["Al", 0.2435, 0.4596, 0.8907], ["O", 0.5382, 0.2356, 0.5955], ["O", 0.5076, 0.7269, 0.744], ["O", 0.6498, 0.8704, 0.8677], ["O", 0.783, 0.062, 0.8216], ["Al", 0.5824, 0.8631, 0.7566], ["Al", 0.2323, 0.4256, 0.6048], ["O", 0.1668, 0.5589, 0.5844], ["O", 0.5375, 0.6279, 0.5869], ["O", 0.704, 0.4461, 0.7396], ["O", 0.3453, 0.6079, 0.5244], ["Sr", 0.4517, 0.9444, 0.845], ["Al", 0.1371, 0.8485, 0.6858], ["O", 0.1269, 0.7957, 0.6373], ["O", 0.924, 0.1364, 0.5315], ["O", 0.9003, 0.8457, 0.8463], ["Sr", 0.1641, 0.8236, 0.5655], ["O", 0.7595, 0.7009, 0.4468], ["O", 0.6178, 0.1401, 0.9855], ["Sr", 0.9691, 0.4069, 0.9168], ["O", 0.9377, 0.7137, 0.7553], ["Sr", 0.6908, 0.0559, 0.5041], ["O", 0.8622, 0.7623, 0.6258], ["Al", 0.2203, 0.6624, 0.8262], ["O", 0.7195, 0.3062, 0.8148], ["O", 0.643, 0.6572, 0.9853], ["Al", 0.4045, 0.9223, 0.9347], ["O", 0.5347, 0.4237, 0.5281], ["O", 0.2045, 0.4751, 0.9411], ["Al", 0.0803, 0.4212, 0.814], ["O", 0.5459, 0.1252, 0.822], ["Sr", 0.2666, 0.8596, 0.7661], ["O", 0.9247, 0.4469, 0.8077], ["Al", 0.1474, 0.1334, 0.7962], ["O", 0.1163, 0.2877, 0.7891], ["O", 0.1573, 0.7254, 0.7178], ["O", 0.3702, 0.3788, 0.4062], ["O", 0.1253, 0.037, 0.7566], ["Sr", 0.498, 0.449, 0.6388], ["O", 0.6173, 0.3073, 0.9055], ["O", 0.1319, 0.3093, 0.5976], ["O", 0.7658, 0.9648, 0.9603], ["O", 0.3729, 0.8213, 0.8985], ["Al", 0.467, 0.3036, 0.5566], ["Sr", 0.0844, 0.5859, 0.6566], ["O", 0.547, 0.2395, 0.7638], ["O", 0.0417, 0.0088, 0.4361], ["O", 0.1382, 0.5646, 0.7947], ["Sr", 0.6538, 0.095, 0.9059], ["O", 0.6363, 0.9189, 0.7136], ["O", 0.3608, 0.3534, 0.8884], ["O", 0.5179, 0.5213, 0.4406], ["O", 0.2974, 0.9514, 0.5165], ["Al", 0.048, 0.9079, 0.8492], ["Sr", 0.183, 0.76, 0.9181], ["Al", 0.4585, 0.5432, 0.5544], ["O", 0.1513, 0.4272, 0.5095], ["O", 0.998, 0.9716, 0.5964], ["O", 0.1088, 0.9463, 0.8945], ["O", 0.5403, 0.5142, 0.9187], ["Al", 0.478, 0.3654, 0.9219], ["Sr", 0.8678, 0.9276, 0.7392], ["O", 0.3448, 0.0613, 0.5912], ["Sr", 0.4971, 0.6692, 0.8723], ["Al", 0.4336, 0.1215, 0.7807], ["Al", 0.5057, 0.0776, 0.5996], ["Al", 0.829, 0.3758, 0.8407], ["Al", 0.0301, 0.5141, 0.4892], ["O", 0.767, 0.1442, 0.7483], ["O", 0.3411, 0.1515, 0.7401], ["O", 0.3815, 0.8747, 0.4117], ["Al", 0.6857, 0.4499, 0.9131], ["O", 0.372, 0.4188, 0.5778], ["O", 0.2762, 0.4644, 0.6513], ["O", 0.2602, 0.9456, 0.695], ["O", 0.0314, 0.5381, 0.4388], ["O", 0.1228, 0.4054, 0.8639], ["O", 0.778, 0.4753, 0.9542], ["Al", 0.2162, 0.0874, 0.7175], ["O", 0.9768, 0.7942, 0.959], ["O", 0.0872, 0.6487, 0.5122], ["O", 0.4646, 0.9602, 0.7727], ["O", 0.1526, 0.8053, 0.8294], ["O", 0.2248, 0.2308, 0.4449], ["O", 0.0428, 0.0656, 0.8313], ["Al", 0.1959, 0.5594, 0.5354], ["Al", 0.0619, 0.6248, 0.7474], ["Al", 0.6833, 0.1667, 0.7925], ["O", 0.2705, 0.9364, 0.963], ["O", 0.1293, 0.6455, 0.9866], ["O", 0.0401, 0.9174, 0.5206], ["Al", 0.7577, 0.9044, 0.8314], ["O", 0.9976, 0.9248, 0.6811], ["O", 0.7038, 0.8418, 0.7883], ["Sr", 0.3503, 0.3795, 0.4793], ["O", 0.2628, 0.6026, 0.8715], ["Sr", 0.9953, 0.7934, 0.4687], ["O", 0.8564, 0.3946, 0.4152], ["O", 0.3908, 0.2076, 0.5244], ["Sr", 0.6068, 0.1307, 0.6988], ["O", 0.44, 0.4693, 0.7582], ["O", 0.9765, 0.2515, 0.9609], ["O", 0.9092, 0.2654, 0.8658], ["O", 0.8606, 0.0366, 0.8937], ["O", 0.563, 0.9906, 0.636], ["O", 0.2963, 0.1082, 0.8164], ["O", 0.8768, 0.8758, 0.407], ["O", 0.5539, 0.9989, 0.4457], ["Sr", 0.129, 0.0937, 0.4913], ["Sr", 0.6869, 0.8166, 0.5922], ["Sr", 0.8904, 0.3344, 0.744], ["O", 0.0535, 0.4919, 0.7201], ["Sr", 0.2616, 0.3667, 0.7165], ["O", 0.3581, 0.6949, 0.8047], ["Al", 0.3839, 0.0544, 0.5411], ["O", 0.8942, 0.4651, 0.5063], ["O", 0.445, 0.307, 0.9674], ["O", 0.1577, 0.1949, 0.6877], ["Al", 0.9724, 0.8649, 0.6339], ["Sr", 0.7687, 0.6117, 0.7818], ["O", 0.205, 0.7466, 0.4424], ["O", 0.5062, 0.8426, 0.9645], ["Sr", 0.3804, 0.7927, 0.4808], ["O", 0.7874, 0.4823, 0.8767], ["Al", 0.4694, 0.6137, 0.778], ["Al", 0.9302, 0.9866, 0.5493], ["Sr", 0.2471, 0.1383, 0.8855], ["Sr", 0.468, 0.851, 0.6779], ["Sr", 0.8031, 0.8121, 0.9126], ["Al", 0.9006, 0.1145, 0.8526], ["O", 0.136, 0.1236, 0.9923], ["O", 0.5371, 0.0178, 0.5516], ["O", 0.5709, 0.5764, 0.8153], ["O", 0.4349, 0.0553, 0.9102], ["Sr", 0.7086, 0.5058, 0.4768], ["Sr", 0.9836, 0.0203, 0.9459], ["Sr", 0.5157, 0.3608, 0.8265], ["Sr", 0.1556, 0.1178, 0.6258], ["O", 0.5178, 0.3335, 0.6915]]}, "definitions": "The barrier for holes is the channel's valence edge less the insulator's, and that for electrons is the insulator's conduction edge less the channel's. By our own rule, the glass's valence edge passes over one filled level for every 20 anions, which in oxides usually puts it 0.2 to 0.7 eV under the highest, and with nitrogen can put it further. Its conduction edge passes over up to as many empty levels that are spread over fewer than ten atoms.", "run_times": ["r²SCAN and HSE06 on the channel's crystal in our DFT code (8 atoms): 40 s on 16 vCPUs (AMD EPYC).", "melt, quench and vibrations of the glass with PET-MAD, 6 runs (108 atoms): 1,453 to 2,055 s each on 4 vCPUs (AMD EPYC).", "r²SCAN relaxation of the glass in our DFT code, 6 runs (108 atoms): 130 to 742 s each on 16 vCPUs (AMD EPYC).", "levels of the glass in our DFT code, once with HSE06 and twice with dielectric-dependent PBE0, 6 runs (108 atoms): 203 to 327 s each on 16 vCPUs (AMD EPYC).", "melt and quench of the insulator on the channel with PET-MAD, 10 runs (230 atoms): 912 to 2,206 s each on 16 vCPUs (AMD EPYC).", "r²SCAN relaxation of the stack in our DFT code, 10 runs (230 atoms): 194 to 868 s each on 16 vCPUs (AMD EPYC, Intel Xeon)."]}